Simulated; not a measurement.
{"formula": "PbTi(PO4)2", "space_group": "C2/c", "property": "Bader charges", "method": {"name": "r²SCAN, with Bader's analysis of the density", "program": "our DFT code", "known_error": "In our tests on over 100 crystals, our DFT code's and VASP's mean charges of an element differed by 0.01 e in the median, and by about 0.3 e at most, in perchlorates, where our DFT code's match a calculation with all the electrons."}, "notes": ["Sites are numbered by element in the order of the structure's list, and are given only where an element's atoms differ by 0.05 e or more.", "A Bader charge is not an oxidation state: in a salt it's usually smaller, and in an alloy it also counts how the atoms share the space.", "Our own script averages the atoms' charges, and gives any maximum of the density on a bond between two like atoms of a non-metal or metalloid to those atoms.", "The values leave out spin–orbit coupling.", "The remaining notes are on the crystal's structure and ground state.", "In a wide-gap oxide of Ti, V, Nb, Ta, Mo or W, the gap in r²SCAN is typically 0 to 15% below the measured edge of absorption, by our tests."], "values": {"mean_charges_e": {"Pb": 1.57, "Ti": 2.45, "P": 3.89, "O": -1.48}, "charges_of_unlike_sites_e": {"O1": -1.52, "O2": -1.48, "O3": -1.47, "O4": -1.44}, "mean_basin_volumes_Å3": {"Pb": 22.5, "Ti": 6.7, "P": 2.8, "O": 15.4}}, "structure": {"cell": {"a": 16.72, "b": 5.18, "c": 8.249, "beta": 116.22}, "sites": [["Pb", "4e", 0, 0.662, 0.25], ["Ti", "4c", 0.25, 0.25, 0], ["P", "8f", 0.1441, 0.2374, 0.2585], ["O", "8f", 0.0505, 0.2923, 0.1137], ["O", "8f", 0.1478, 0.0247, 0.8511], ["O", "8f", 0.169, 0.4551, 0.4025], ["O", "8f", 0.2142, 0.2313, 0.1865]], "relaxed_in": "r²SCAN", "starting_structure": "a calculated one from the Materials Project"}, "ground_state": {"method": "r²SCAN", "program": "our DFT code", "energy_above_hull_meV_per_atom": 0, "magnetic_order": "none"}, "run_times": {"this_property": ["Our DFT code, r²SCAN single point with Bader charges (24 atoms, 135 k-points): 21 s on 16 vCPUs (AMD EPYC)."]}}